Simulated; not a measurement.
{"formula": "CaGa2I8", "space_group": "C2/m", "property": "band gap", "method": {"name": "HSE06, without phonons or spin–orbit coupling, but for the values that name the coupling", "program": "dft", "known_error": "In our tests on 31 oxides and halides of Zn, Cd, Ga, In, Ge, Sn or Sb, HSE06's gap was nearly always narrower than the measured one, by 0.55 eV on average."}, "notes": ["The change that spin–orbit coupling makes to the gap is from HSE06 made self-consistent with it.", "Coordinates of k are in the reciprocal axes of the conventional cell."], "structure": {"cell": {"a": 13.58, "b": 10.096, "c": 6.968, "beta": 97.17}, "sites": [["Ca", "2a", 0, 0, 0], ["Ga", "4i", 0.1998, 0, 0.6535], ["I", "4i", 0.1971, 0, 0.2828], ["I", "4i", 0.3803, 0, 0.7932], ["I", "8j", 0.1041, 0.2041, 0.7575]], "relaxed_in": "r²SCAN+rVV10", "starting_structure": "a calculated one from the Open Quantum Materials Database"}, "values": {"band_gap_eV": 3.18, "gap_type": "indirect", "valence_top_at": "Γ", "conduction_bottom_at": "zone-boundary point k = (0, 0, 0.5)", "least_direct_gap_eV": 3.22, "least_direct_gap_at": "zone-boundary point k = (0, 0, 0.5)", "band_gap_with_spin_orbit_eV": 2.85, "least_direct_gap_with_spin_orbit_eV": 2.92}, "ground_state": {"method": "r²SCAN+rVV10", "program": "dft", "energy_above_hull_meV_per_atom": 9, "band_gap_eV": 2.54, "band_gap_with_spin_orbit_eV": 2.27, "magnetic_order": "none"}, "run_times": {"this_property": ["HSE06 single point with band energies (11 atoms, 30 k-points, bands at 5 k-points): 57 s on 32 vCPUs (Intel Xeon).", "HSE06 single point with band energies (11 atoms, 9 k-points, bands at 1 k-point): 20 s on 16 vCPUs (Intel Xeon).", "HSE06+SOC single point with band energies (11 atoms, 9 k-points, bands at 1 k-point): 70 s on 32 vCPUs (Intel Xeon).", "Together these used 73 vCPU-minutes."]}}